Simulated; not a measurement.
{"formula": "RbCrTe2", "space_group": "P-3m1", "property": "relaxed structure and formation energy", "method": {"name": "r²SCAN+rVV10", "program": "dft"}, "notes": ["A learned potential took the relaxation's first steps, and DFT finished it. No distortion of lower symmetry was looked for, except any that an order of spins or orbitals brings, so the crystal may be unstable against one.", "The values with spin–orbit coupling rest on a further run, with no atom moved and the spins started along c. All the others leave it out.", "The hull is built from a list of measured and predicted phases of these elements, in the same method. Most of those were relaxed by a learned potential and then loosely by DFT, which in a few left the potential's cell as it was.", "In our tests the cohesive energies of 22 transition metals missed by 0.4 eV per atom on average, and a compound carries its elements' errors in proportion.", "The formation energy is relative to bcc Rb, antiferromagnetic bcc Cr and trigonal Te.", "Its gap is called direct or indirect in the zone of the magnetic cell, which is twice as large as the crystal's primitive cell and folds its bands.", "Without a U, the gap in r²SCAN+rVV10 of a compound with moments on an open d shell can be several times too narrow.", "With spin–orbit coupling a gap in r²SCAN+rVV10 is usually too narrow, so it needn't be nearer the real one than the gap without.", "r²SCAN+rVV10 can choose the wrong magnetic order, or give one to a crystal that really has none."], "caution": "Some of these results are doubtful; see the notes after them.", "structure": {"cell": {"a": 4.135, "c": 8.274}, "sites": [["Rb", "1a", 0, 0, 0], ["Cr", "1b", 0, 0, 0.5], ["Te", "2d", "1/3", "2/3", 0.326]], "relaxed_in": "r²SCAN+rVV10", "before_relaxation": {"source": "a calculated one, made by putting other elements into a structure from the Materials Project or the Crystallography Open Database and relaxing it with the learned potential PET-OMat", "space_group": "P-3m1", "cell": {"a": 4.169, "c": 8.344}, "sites": [["Rb", "1a", 0, 0, 0], ["Cr", "1b", 0, 0, 0.5], ["Te", "2d", "1/3", "2/3", 0.3299]]}}, "values": {"formation_energy_eV_per_atom": -0.794, "energy_above_hull_meV_per_atom": 0, "cohesive_energy_eV_per_atom": 3.19, "band_gap_eV": 0.66, "gap_is_direct": false, "least_direct_gap_eV": 1.25, "density_g_per_cm3": 5.32, "volume_Å3_per_atom": 30.63, "magnetic_order": "antiferromagnetic", "kind_of_order_is_decided_in_this_method": false, "net_moment_μB_per_formula_unit": 0.0, "formation_energy_with_spin_orbit_eV_per_atom": -0.788, "band_gap_with_spin_orbit_eV": 0.36, "dimensions_of_bonding": 3, "is_polar": false, "nearest_neighbours_Å": {"Cr–Te": 2.79, "Rb–Te": 3.6}, "neighbours": {"Rb": "6 Te at 3.60 Å", "Cr": "6 Te at 2.79 Å [CrTe₆ octahedron, angles 84 to 96°]", "Te": "3 Cr at 2.79 Å and 3 Rb at 3.60 Å"}, "lowest_mixture_of_other_formulas": [{"formula": "RbCr3Te5", "space_group": "C2/m", "share_of_atoms": 0.75, "formation_energy_eV_per_atom": -0.628, "structure_is_by_analogy": true}, {"formula": "Rb2Te", "space_group": "Pnma", "share_of_atoms": 0.25, "formation_energy_eV_per_atom": -1.198, "structure_is_from": "the Materials Project"}], "energy_above_that_mixture_meV_per_atom": -24}, "notes_on_the_results": {"notes": ["Through its 6 Te, Cr shares edges with 6 Cr. That count leaves out Rb.", "Another structure of this formula, one built by analogy with a form of RbCrSe₂, in space group R3m, lies 1 meV per atom above the crystal, which counts as a tie, and has nearly the same volume.", "The magnetic order is undecided, since the lowest states are too close to rank with confidence."], "on_the_method": {"known_error": "On compounds with a large volume per atom in our tests, it missed measured formation enthalpies by 0.06 eV per atom and volumes by 1.7% on average. Its competing phases and elements may have used any of our builds. Put on one zero, their energies agreed within 0.13 meV per atom in nine of ten, but about one magnetic run in fifty ended in another state."}}, "run_times": {"relaxation_and_ground_state": ["r²SCAN+rVV10 single point, 8 runs (spin-polarised): from 11 s (4 atoms, 192 k-points, light settings) to 30 s (8 atoms, 225 k-points) on 4 vCPUs (Intel Xeon), summing to 2.5 min.", "r²SCAN+rVV10 single point, 5 runs (spin-polarised, light settings): from 5 s (16 atoms, 49 k-points) to 9 s (16 atoms, 48 k-points) on 16 vCPUs (Intel Xeon), summing to 36 s.", "r²SCAN+rVV10 relaxation (4 atoms, 196 k-points, spin-polarised, 5 steps): 30 s on 4 vCPUs (Intel Xeon).", "r²SCAN+rVV10 single point with band energies, 3 runs (8 atoms, 225 k-points, spin-polarised): from 6 s (bands at 36 k-points) to 14 s (bands at 96 k-points) on 16 vCPUs, summing to 28 s.", "r²SCAN+rVV10 single point with band energies (8 atoms, 72 k-points, bands at 12 k-points, spin-polarised): 26 s on 4 vCPUs (Intel Xeon).", "r²SCAN+rVV10+SOC single point with band energies, 2 runs (8 atoms, 72 k-points): 18 s (bands at 12 k-points) and 22 s (with a search for the band edges over many further k-points) on 16 vCPUs (Intel Xeon).", "Together these used 41 vCPU-minutes."]}}